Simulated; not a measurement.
{"formula": "ScMg3Zn8", "space_group": "R3m", "property": "optical response and colour of a metal", "method": {"name": "r²SCAN", "program": "dft", "known_error": "In our tests on 21 metals, its reflectance near 633 nm missed the measured one by 4 percentage points in the median, but by 19 to 28 in copper, TiN and AuAl₂, and in an earlier test by 38 in VN."}, "notes": ["The spectrum is that of independent particles, without local fields or spin–orbit coupling. The free electrons' damping isn't calculated, but taken as 0.1 eV. The transitions between bands are smeared by 0.1 eV, and their lifetimes, which would smooth peaks and dips, are left out.", "A reflectance is a flat surface's at normal incidence, and the colour is that of its mirror reflection in daylight. They and ε are means over polarisations. The film is free-standing and has that mean ε, and the sunlight is AM1.5G. The sphere is far smaller than the wavelength, and a value for a range is a mean over photon energy.", "The lowest plasmon is taken as the first energy at which ε₁ rises through zero with an ε₂ under 2, or under 5 if that zero is sharp. The strongest peak of energy loss can lie far higher. Over 8 eV ε₁ often grazes zero, so the plasmon can be many eV wide, and another zero could have counted. Its energy hasn't been tested against measurement."], "values": {"unscreened_plasma_energy_of_free_electrons_eV": 4.42, "least_unscreened_plasma_energy_over_polarisations_eV": 4.33, "polarisation_of_plasmon_and_onset": "none, as they are those of the mean ε", "lowest_plasmon_eV": 12.5, "interband_onset_eV": null, "reflectance_percent": {"450 nm": 73, "550 nm": 69, "633 nm": 70, "650 nm": 70}, "permittivity_at_633_nm": {"ε1": -15, "ε2": 30}, "interband_ε2": {"0.5 eV": 155, "0.75 eV": 87, "1 eV": 56, "1.25 eV": 48, "1.5 eV": 38, "2 eV": 29, "3 eV": 13, "5 eV": 3.6}, "plasmonic_quality_−ε1/ε2_at_633_nm": 0.49, "colour_CIELAB": {"L*": 87, "a*": 0, "b*": -2, "C*": 2}, "sunlight_absorbed_by_an_opaque_piece_percent": 27, "daylight_through_a_10_nm_film_percent": 14, "width_of_hyperbolic_range_eV": 0.0, "absorption_of_a_small_sphere_in_water_um2_per_um3": {"400 to 700 nm": 10, "700 to 1350 nm": 3.0}, "mean_interband_ε2_from_800_to_2500_nm": 70}, "structure": {"cell": {"a": 5.157, "c": 25.304}, "sites": [["Sc", "3a", 0, 0, 0], ["Mg", "3a", 0, 0, 0.1243], ["Mg", "3a", 0, 0, 0.4986], ["Mg", "3a", 0, 0, 0.6236], ["Zn", "3a", 0, 0, 0.312], ["Zn", "3a", 0, 0, 0.8123], ["Zn", "9b", 0.1664, 0.8336, 0.3953], ["Zn", "9b", 0.1659, 0.8341, 0.8953]], "relaxed_in": "r²SCAN", "starting_structure": "a calculated one from the Alexandria database"}, "ground_state": {"method": "r²SCAN", "program": "dft", "energy_above_hull_meV_per_atom": 16, "magnetic_order": "none"}, "notes_on_the_results": {"notes": ["The free electrons' plasma energy is 4.42 eV (4.5 across c and 4.3 along c). With the transitions between bands, the lowest plasmon lies at 12.50 eV, where the mean ε₁ rises through zero and ε₂, with the free electrons' part, is 0.56.", "The mean ε₂ of the transitions between bands is already over 1 at 0.3 eV, the lowest energy that is looked at, so no onset is given. A clear window, in which it stays under 1 just above the plasmon, is looked for only where the plasmon lies under 5 eV.", "The absorption of a small sphere of it in water has no strong, clear peak between 0.5 and 5 eV, but rises to 87 μm² per μm³ by 5 eV. The sphere's plasmon needs ε₁ near −3.5 and a small ε₂.", "The remaining notes are on the crystal's structure and ground state.", "The crystal lies 16 meV per atom above another structure of this formula, one from the Materials Project in space group P3m1."]}, "run_times": {"this_property": ["r²SCAN single point with independent-particle optics (12 atoms, 338 k-points, 169-point k-mesh for the optics, 135 bands, k·p interpolation between the k-points): 2.5 min on 4 vCPUs (Intel Xeon)."]}}